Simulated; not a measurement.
{"formula": "Ba2Cu2ZrSe5", "space_group": "C2/m", "property": "dielectric response", "method": {"name": "r²SCAN perturbation theory for the field, and r²SCAN+rVV10 finite displacements for the vibrations, at 0 K", "program": "dft"}, "notes": ["Our six compounds of Cu had electronic permittivities 15 to 38% too high.", "The indices and the reflectance, at normal incidence, hold well below the gap and above the vibrations, and the polarisability is by Clausius and Mossotti's relation. A single permittivity is a mean over directions, and the single index and the reflectance follow from the mean electronic permittivity. The principal indices are listed lowest first, and the birefringence is their spread.", "Tensors have x along a and y in the plane of a and b, and a Born tensor is that of the atom at its site's listed position, with a row for each direction of the field. An element's sites are numbered in the structure's order.", "The listed frequencies are harmonic, at Γ and transverse, with each degenerate set given once. Stability away from Γ wasn't calculated.", "The remaining notes are on the crystal's structure and ground state.", "r²SCAN+rVV10 puts Cu's and Ag's filled d levels too high, so such a compound's gap is typically 0.6 to 1.1 eV too narrow, and can close."], "caution": "Some of these results are doubtful; see the notes after them.", "values": {"static_permittivity": 30.8, "electronic_permittivity": 9.54, "ionic_permittivity": 21.3, "refractive_index": 3.09, "principal_refractive_indices": [2.718, 3.243, 3.272], "birefringence": 0.555, "reflectance_below_the_gap": 0.261, "electronic_polarisability_Å3_per_formula_unit": 43.6, "static_permittivity_tensor": [[15.2, 0, -1.0], [0, 55.3, 0], [-1.0, 0, 21.9]], "electronic_permittivity_tensor": [[7.88, 0, -1.18], [0, 10.5, 0], [-1.18, 0, 10.2]], "born_charges_e": [{"site": "Ba", "mean": 2.96, "tensor": [[3.51, 0, 0.43], [0, 2.56, 0], [0.65, 0, 2.83]]}, {"site": "Cu", "mean": 0.51, "tensor": [[0.6, 0, -0.23], [0, 0.33, 0], [-0.66, 0, 0.61]]}, {"site": "Zr", "mean": 5.4, "tensor": [[2.56, 0, -0.21], [0, 7.72, 0], [0.22, 0, 5.93]]}, {"site": "Se1", "mean": -2.58, "tensor": [[-2.46, 0, -0.14], [0, -2.09, 0], [0.34, 0, -3.2]]}, {"site": "Se2", "mean": -2.29, "tensor": [[-1.85, 0, -0.21], [0, -1.8, 0], [-0.54, 0, -3.22]]}, {"site": "Se3", "mean": -2.6, "tensor": [[-2.31, 0, 0.18], [0, -3.9, 0], [0.28, 0, -1.58]]}], "infrared_active_frequencies_cm-1": [43, 58, 64, 82, 84, 90, 100, 137, 153, 161, 178, 183, 198, 205, 219], "permittivity_that_each_adds": [5.74, 1.31, 0.02, 8.42, 1.45, 0.28, 0.39, 0.62, 0.57, 1.27, 0.48, 0.36, 0.14, 0.19, 0.04], "other_optical_frequencies_cm-1": [59, 61, 89, 92, 101, 125, 134, 143, 158, 184, 196, 203], "highest_polar_longitudinal_frequency_cm-1": 231}, "structure": {"cell": {"a": 14.056, "b": 4.104, "c": 9.487, "beta": 115.69}, "sites": [["Ba", "4i", 0.1762, 0, 0.7016], ["Cu", "4i", 0.4505, 0, 0.7167], ["Zr", "2a", 0, 0, 0], ["Se", "2d", 0, 0.5, 0.5], ["Se", "4i", 0.1459, 0, 0.3031], ["Se", "4i", 0.3852, 0, 0.0521]], "relaxed_in": "r²SCAN+rVV10", "starting_structure": "a calculated one, made by putting other elements into a structure from the Materials Project or the Crystallography Open Database and relaxing it with the learned potential PET-OMat"}, "ground_state": {"method": "r²SCAN+rVV10", "program": "dft", "energy_above_hull_meV_per_atom": 0, "magnetic_order": "none"}, "notes_on_the_results": {"notes": ["The least direct gap is only 0.30 eV in r²SCAN+rVV10, whose gaps are usually too narrow, so the electronic permittivity and the figures that grow with it may be too large. In our tests r²SCAN's ε∞ was 7% above measurement in GaAs, but 29% in Cu₂O, whose band edge has d states.", "Of the 21.3 that the ions add to the mean permittivity, 8.42 comes from the vibration at 82 cm⁻¹ (kinetic energy 71% Se and 26% Zr) and 5.74 from that at 43 cm⁻¹ (56% Zr, 23% Cu and 18% Se). The polar vibrations' mean frequency, weighted by what each adds and taken over inverse squares, is 64 cm⁻¹.", "The lowest optical vibration's kinetic energy is 56% Zr, 23% Cu and 18% Se, and the highest one's 63% Se, 21% Cu and 15% Zr.", "With so narrow a gap the electronic permittivity can be far off.", "The structure's symmetry forbids piezoelectricity."], "on_the_method": {"known_error": "In our tests against measurements, in r²SCAN, electronic permittivities over 5, in transition metals' compounds, were typically 16% too high (12 crystals), and static ones from 20 to 40 were 16% off (20, mostly measured at room temperature)."}}, "run_times": {"this_property": ["r²SCAN+rVV10 finite-difference Γ-point phonons with their ground state (10 atoms, 189 k-points): 5.8 min on 16 vCPUs (Intel Xeon).", "r²SCAN DFPT permittivity and Born charges with their ground state (10 atoms, 189 k-points, further k-points of its own for the field's response): 2.2 min on 16 vCPUs (AMD EPYC).", "Together these used 2.1 vCPU-hours."]}}